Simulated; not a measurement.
{"formula": "(NH4)2NaAlF6", "space_group": "Fm-3m", "property": "relaxed structure and formation energy", "method": {"name": "r²SCAN", "program": "dft", "known_error": "On oxides and halides in our tests, it missed measured formation enthalpies by 0.07 eV per atom and volumes by 1% on average. Its competing phases and elements may have used any of our builds. Put on one zero, their energies agreed within 0.13 meV per atom in nine of ten, but about one magnetic run in fifty ended in another state."}, "notes": ["The hull is built from a list of measured and predicted phases of these elements, in the same method. Most of those were relaxed by a learned potential and then loosely by DFT, which in a few left the potential's cell as it was.", "The formation energy leaves out zero-point energy, which matters with so much hydrogen, and in our tests those of compounds rich in N–H bonds lay 0.06 to 0.19 eV per atom below their measured enthalpies.", "Our list of phases has no other structure of this formula, so none was compared.", "The gap in r²SCAN is typically 20 to 30% too narrow, by our tests."], "caution": "Some of these results are doubtful; see the notes after them.", "values": {"formation_energy_eV_per_atom": -1.843, "energy_above_hull_meV_per_atom": 0, "cohesive_energy_eV_per_atom": 3.97, "band_gap_eV": 7.63, "gap_is_direct": true, "least_direct_gap_eV": 7.63, "density_g_per_cm3": 2.27, "volume_Å3_per_atom": 8.13, "magnetic_order": "none", "dimensions_of_bonding": 3, "is_polar": false, "nearest_neighbours_Å": {"N–H": 1.02, "Al–F": 1.81, "Na–F": 2.37}, "neighbours": {"Na": "6 F at 2.37 Å [NaF₆ octahedron]", "Al": "6 F at 1.81 Å [AlF₆ octahedron]", "N": "4 H at 1.02 Å", "H": "1 N at 1.02 Å, facing 3 F at 2.15 Å (N–H···F 136°)", "F": "1 Al at 1.81 Å and 1 Na at 2.37 Å"}, "lowest_mixture_of_other_formulas": [{"formula": "NH4F", "space_group": "P6_3mc", "share_of_atoms": 0.444, "formation_energy_eV_per_atom": -0.933, "structure_is_from": "the Materials Project"}, {"formula": "NH4AlF4", "space_group": "P4_2/mbc", "share_of_atoms": 0.37, "formation_energy_eV_per_atom": -2.146, "structure_is_from": "the Materials Project"}, {"formula": "Na3AlF6", "space_group": "P2_1/c", "share_of_atoms": 0.185, "formation_energy_eV_per_atom": -3.403, "structure_is_from": "the Materials Project"}], "energy_above_that_mixture_meV_per_atom": -4}, "measured": ["Measured at 295 K: a = 8.345 Å (Luo et al., Acta Crystallographica E, 2006; COD 2210090). The relaxed volume is 0.7% larger. In the measured cell, the relaxed fractional coordinates put every atom but H within 0.01 Å of its measured place, and every H within 0.14 Å. A measured place of H is often rough, above all where it was found with X-rays, which hardly see H and put it too near the atom that it is bonded to.", "Measured: volume 8.07 Å³/atom (295 K, diffraction)."], "structure": {"cell": {"a": 8.364}, "sites": [["Na", "4a", 0, 0, 0], ["Al", "4b", 0.5, 0.5, 0.5], ["N", "8c", 0.25, 0.25, 0.25], ["H", "32f", 0.3204, 0.3204, 0.3204], ["F", "24e", 0.2832, 0, 0]], "relaxed_in": "r²SCAN", "before_relaxation": {"source": "a measured one from the Crystallography Open Database", "space_group": "Fm-3m", "cell": {"a": 8.345}, "sites": [["Na", "4a", 0, 0, 0], ["Al", "4b", 0.5, 0.5, 0.5], ["N", "8c", 0.25, 0.25, 0.25], ["H", "32f", 0.3113, 0.3113, 0.3113], ["F", "24e", 0.2825, 0, 0]]}}, "notes_on_the_results": {"notes": ["A learned potential took the relaxation's first steps, and DFT finished it. Its relaxation looked for no distortion of lower symmetry, except any that an order of spins or orbitals brings. A separate calculation of its harmonic phonons, in the same method, gave an imaginary mode. That may mean that the crystal would distort at 0 K. These values are for the structure as given.", "Through its 6 F, Na shares corners with 6 Al. Through its 6 F, Al shares corners with 6 Na. That count leaves out N.", "The formation energy is relative to bcc Na, fcc Al, N₂ molecules, H₂ molecules and F₂ molecules.", "The relaxed crystal is itself among the listed phases, one from the Materials Project, and the Materials Project or the COD lists a sample in its space group.", "No moments survive from a start with parallel spins.", "The band gap is direct, at Γ."]}, "run_times": {"relaxation_and_ground_state": ["r²SCAN single point (18 atoms, 4×4×4 k-mesh, spin-polarised): 6 s on 4 vCPUs (Intel Xeon).", "r²SCAN relaxation (18 atoms, 4×4×4 k-mesh, 7 steps): 10 s on 4 vCPUs (AMD EPYC).", "r²SCAN relaxation (18 atoms, 7×7×7 k-mesh, 2 steps): 6 s on 16 vCPUs (AMD EPYC).", "r²SCAN single point with band energies, 2 runs (18 atoms, 4×4×4 k-mesh): 6 s (bands at 2 k-points) and 9 s (bands at 32 k-points) on 4 vCPUs (AMD EPYC).", "Together these used 3.7 vCPU-minutes."]}}